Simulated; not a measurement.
{"material": "CaSnO₃/SrHfO₃ on KTaO₃(001)", "family": "junctions of perovskite oxides", "design": {"substrate": "KTaO3", "face": "001", "first": "CaSnO3", "second": "SrHfO3"}, "junction": "CaSnO₃/SrHfO₃ on KTaO₃(001)", "structure": "perovskite", "substrate": "KTaO₃", "face": "(001)", "method": {"program": "dft", "version": "0.2.0 for most permittivities and relaxations of superlattices", "settings": "PAW at 520 eV. Each layer is relaxed in r²SCAN as a strained bulk crystal. Its band edges are those of a dielectric-dependent hybrid, which is PBE0 with its share of exact exchange set once to the inverse of the layer's electronic permittivity in r²SCAN. r²SCAN adds the shifts from a finer k-mesh and from spin–orbit coupling. The potentials at the atoms of an r²SCAN superlattice line up the two layers, whose middles are held while the interfaces relax, and the barriers are the mean of its two interfaces'."}, "check_against_measurements": {"summary": "The barrier for holes was compared with five measured junctions (Schafranek et al., 2011; Treske et al., 2015; Baniecki et al., 2017; Kim et al., 2019; Hoffmann et al., 2026), which are too few for a verdict. Two of the five are photoemission values that their authors think 0.3 and 0.4 eV too small, and two more junctions were left out since laboratories disagree. Its mean error was 0.58 eV in a value, more than the measured values' mean size of 0.34 eV, and 0.43 eV in a change between two junctions, which beats predicting no change (0.73 eV) only through one of the five. Two barriers calculated as 1.1 eV were measured as 0.16 and 0.30 eV, and one calculated as −0.54 eV as 0.15 eV. HSE06, which hadn't been chosen beforehand, did better on the same five, with 0.37 eV in a value and 0.16 eV in a change. The barrier for electrons did worse than predicting no change, with a mean error of 1.2 eV on six junctions, whose values were derived from valence offsets and gaps, or from tunnelling fits that their authors call underestimates (Kim et al., 2017 and 2019; Cho et al., 2021). Alloys and the gaps are unchecked.", "properties": {"barrier for holes": {"bar": "missed, with too few cases, an error in a change of 0.43 eV, against a bar of 0.35 and 0.73 for predicting no change, and an error in a value of 0.58 eV, against a bar of 0.17", "least_change_taken_as_resolved": "0.75 eV"}}, "failed": {"barrier for electrons": "an error in a change of 0.83 eV, against a bar of 0.13 and 0.27 for predicting no change"}}, "warnings": "An alloy is one small ordered cell, the interfaces are undoped, and the atoms don't vibrate. Whether a layer could be grown, or would relax its strain, separate or take another structure, is untested. Each bulk layer keeps a centre of inversion, so a ferroelectric is calculated unpolarised. The superlattice's free planes can polarise. In five junctions with a titanate, barring their moves in the plane changed the r²SCAN line-up by up to 0.05 eV. Relaxed in the DFT code's r²SCAN, eleven alloys' lattice constants lay from 0.1% below to 0.8% above the interpolated ones, so an alloy's strains can be out by that much. Two B cations in equal amounts are in rock-salt order, whose gap may be far from a random alloy's. The layers share an AO plane at one interface and a BO₂ plane at the other, and the barriers are the mean of the two. Those planes leave no charge even where the cations' valences differ, so any electron gas is left out.", "definitions": "The barrier for electrons is the second layer's conduction edge less the first's, and that for holes is the first's valence edge less the second's. Of the four methods, the last is the result, and the only one that the check against measurements speaks of. The substrate only sets the lattice in the plane. Strain is positive under tension, against a lattice that in an alloy is interpolated linearly between calculated ones.", "barriers_from_the_first_layer_into_the_second_eV": {"r²SCAN": {"electrons": 1.689, "holes": -0.183}, "HSE06": {"electrons": 1.876, "holes": -0.183}, "dielectric-dependent hybrid": {"electrons": 1.884, "holes": -0.251}, "that hybrid with spin–orbit coupling": {"electrons": 1.793, "holes": -0.307}}, "calculated_alignment": "staggered (type II)", "layers": [{"material": "CaSnO₃", "is_an_ordered_model_of_an_alloy": false, "strains_along_the_cell_vectors_in_the_plane_percent": [0.89, 0.89], "principal_strains_in_the_plane_percent": [0.89, 0.89], "strain_along_the_growth_percent": -0.7, "mean_bonds_A": {"Sn–O": 2.07}, "mean_B_O_B_angles_degrees": {"in the plane": 148.1, "across the plane": 144.8}, "electronic_permittivity_r2scan": 3.96, "share_of_exact_exchange": 0.253, "orbitals_of_the_edges_r2scan": {"valence": {"O 2p": 0.99}, "conduction": {"O 2s": 0.24, "O 2p": 0.232, "Sn 5s": 0.384, "Ca 3s": 0.007, "Ca 4s": 0.137}}, "gap_eV": {"r²SCAN": 3.179, "HSE06": 4.072, "dielectric-dependent hybrid": 4.824, "that hybrid with spin–orbit coupling": 4.827}, "structure_before_relaxing_A": {"symbols": ["O", "O", "O", "O", "O", "O", "O", "O", "O", "O", "O", "O", "Sn", "Sn", "Sn", "Sn", "Ca", "Ca", "Ca", "Ca"], "cell": [[5.643, 0.0, 0.0], [0.0, 5.643, 0.0], [0.0, 0.0, 7.866878]], "positions": [[1.269675, 1.551825, -0.196689], [4.091175, 1.269675, 0.196689], [1.551825, 4.373325, -0.196689], [4.373325, 4.091175, 0.196689], [0.282125, 0.0, 1.96672], [2.539375, 2.8215, 1.96672], [1.269675, 1.551825, 4.130128], [4.091175, 1.269675, 3.73675], [1.551825, 4.373325, 4.130128], [4.373325, 4.091175, 3.73675], [-0.282125, 0.0, 5.900159], [3.103625, 2.8215, 5.900159], [0.0, 0.0, 0.0], [2.8215, 2.8215, 0.0], [0.0, 0.0, 3.933439], [2.8215, 2.8215, 3.933439], [2.8215, 0.0, 1.96672], [0.0, 2.8215, 1.96672], [2.8215, 0.0, 5.900159], [0.0, 2.8215, 5.900159]]}, "structure_after_relaxing_A": {"symbols": ["O", "O", "O", "O", "O", "O", "O", "O", "O", "O", "O", "O", "Sn", "Sn", "Sn", "Sn", "Ca", "Ca", "Ca", "Ca"], "cell": [[5.643, 0.0, 0.0], [0.0, 5.643, 0.0], [0.0, 0.0, 7.853621]], "positions": [[1.133574, 1.678957, 7.433185], [3.955074, 1.142543, 0.420437], [1.687926, 4.500457, 7.433185], [4.509426, 3.964043, 0.420437], [0.583394, 0.215783, 1.963405], [2.238106, 3.037283, 1.963405], [1.133574, 1.678957, 4.347247], [3.955074, 1.142543, 3.506374], [1.687926, 4.500457, 4.347247], [4.509426, 3.964043, 3.506374], [5.059606, -0.215783, 5.890216], [3.404894, 2.605717, 5.890216], [-0.0, -0.0, 0.0], [2.8215, 2.8215, 0.0], [0.0, -0.0, 3.926811], [2.8215, 2.8215, 3.926811], [2.88432, -0.271261, 1.963405], [-0.06282, 2.550239, 1.963405], [2.75868, 0.271261, 5.890216], [0.06282, 3.092761, 5.890216]]}}, {"material": "SrHfO₃", "is_an_ordered_model_of_an_alloy": false, "strains_along_the_cell_vectors_in_the_plane_percent": [-2.37, -2.37], "principal_strains_in_the_plane_percent": [-2.37, -2.37], "strain_along_the_growth_percent": 2.41, "mean_bonds_A": {"Hf–O": 2.066}, "mean_B_O_B_angles_degrees": {"in the plane": 152.9, "across the plane": 178.4}, "electronic_permittivity_r2scan": 4.11, "share_of_exact_exchange": 0.244, "orbitals_of_the_edges_r2scan": {"valence": {"O 2p": 0.98, "Hf 5p": 0.008, "Hf 4f": 0.01}, "conduction": {"O 2p": 0.034, "Hf 5d": 0.964}}, "gap_eV": {"r²SCAN": 4.685, "HSE06": 5.765, "dielectric-dependent hybrid": 6.457, "that hybrid with spin–orbit coupling": 6.313}, "structure_before_relaxing_A": {"symbols": ["O", "O", "O", "O", "O", "O", "O", "O", "O", "O", "O", "O", "Hf", "Hf", "Hf", "Hf", "Sr", "Sr", "Sr", "Sr"], "cell": [[5.643, 0.0, 0.0], [0.0, 5.643, 0.0], [0.0, 0.0, 8.292497]], "positions": [[1.269675, 1.551825, -0.207316], [4.091175, 1.269675, 0.207316], [1.551825, 4.373325, -0.207316], [4.373325, 4.091175, 0.207316], [0.282145, 0.0, 2.073124], [2.539355, 2.8215, 2.073124], [1.551825, 1.269675, 4.353565], [4.373325, 1.551825, 3.938932], [1.269675, 4.091175, 4.353565], [4.091175, 4.373325, 3.938932], [-0.282145, 0.0, 6.219373], [3.103645, 2.8215, 6.219373], [0.0, 0.0, 0.0], [2.8215, 2.8215, 0.0], [0.0, 0.0, 4.146248], [2.8215, 2.8215, 4.146248], [2.8215, 0.0, 2.073124], [0.0, 2.8215, 2.073124], [2.8215, 0.0, 6.219373], [0.0, 2.8215, 6.219373]]}, "structure_after_relaxing_A": {"symbols": ["O", "O", "O", "O", "O", "O", "O", "O", "O", "O", "O", "O", "Hf", "Hf", "Hf", "Hf", "Sr", "Sr", "Sr", "Sr"], "cell": [[5.643, 0.0, 0.0], [0.0, 5.643, 0.0], [0.0, -0.003519, 8.371174]], "positions": [[1.07065, 1.747306, 8.35334], [3.89215, 1.070674, 0.017834], [1.75085, 4.568806, 8.35334], [4.57235, 3.892174, 0.017834], [0.028675, -0.00088, 2.092793], [2.792825, 2.82062, 2.092793], [1.75085, 1.068915, 4.203421], [4.57235, 1.749066, 4.167753], [1.07065, 3.890415, 4.203421], [3.89215, 4.570566, 4.167753], [5.614325, -0.00264, 6.27838], [2.850175, 2.81886, 6.27838], [-0.0, -0.0, -0.0], [2.8215, 2.8215, 0.0], [0.0, -0.00176, 4.185587], [2.8215, 2.81974, 4.185587], [2.813785, -0.00088, 2.092793], [0.007715, 2.82062, 2.092793], [2.829215, -0.00264, 6.27838], [-0.007715, 2.81886, 6.27838]]}}], "superlattice": {"thicknesses_A": {"CaSnO₃": 21.6, "SrHfO₃": 27.2}, "atoms_held": [1, 3, 6, 8, 11, 14, 17, 20, 23, 26, 29, 31, 34, 36, 39, 42, 45, 48, 51, 53, 56, 59, 63, 66, 70, 73, 76, 79, 82, 85, 89, 92, 95, 98, 102, 105, 108, 111, 115, 118], "structure_before_relaxing_A": {"symbols": ["O", "O", "O", "O", "O", "O", "O", "O", "O", "O", "O", "O", "O", "O", "O", "O", "O", "O", "O", "O", "O", "O", "O", "O", "O", "O", "O", "O", "O", "O", "O", "O", "O", "Sn", "Sn", "Sn", "Sn", "Sn", "Sn", "Sn", "Sn", "Sn", "Sn", "Sn", "Ca", "Ca", "Ca", "Ca", "Ca", "Ca", "Ca", "Ca", "Ca", "Ca", "Ca", "O", "O", "O", "O", "O", "O", "O", "O", "O", "O", "O", "O", "O", "O", "O", "O", "O", "O", "O", "O", "O", "O", "O", "O", "O", "O", "O", "O", "O", "O", "O", "O", "O", "O", "O", "O", "O", "O", "O", "Hf", "Hf", "Hf", "Hf", "Hf", "Hf", "Hf", "Hf", "Hf", "Hf", "Hf", "Hf", "Hf", "Sr", "Sr", "Sr", "Sr", "Sr", "Sr", "Sr", "Sr", "Sr", "Sr", "Sr", "Sr", "Sr"], "cell": [[5.643, 0.0, 0.0], [0.0, 5.643, 0.0], [0.0, -0.011437, 48.803773]], "positions": [[1.133574, 1.66752, 48.383337], [1.133574, 1.678957, 7.433185], [1.133574, 1.678957, 15.286806], [3.955074, 1.142543, 8.274058], [3.955074, 1.142543, 16.127679], [1.687926, 4.48902, 48.383337], [1.687926, 4.500457, 7.433185], [1.687926, 4.500457, 15.286806], [4.509426, 3.964043, 8.274058], [4.509426, 3.964043, 16.127679], [0.583394, 0.215783, 1.963405], [0.583394, 0.215783, 9.817026], [0.583394, 0.215783, 17.670647], [2.238106, 3.037283, 1.963405], [2.238106, 3.037283, 9.817026], [2.238106, 3.037283, 17.670647], [1.133574, 1.678957, 4.347247], [1.133574, 1.678957, 12.200868], [1.133574, 1.678957, 20.054489], [3.955074, 1.142543, 3.506374], [3.955074, 1.142543, 11.359995], [3.955074, 1.142543, 19.213616], [1.687926, 4.500457, 4.347247], [1.687926, 4.500457, 12.200868], [1.687926, 4.500457, 20.054489], [4.509426, 3.964043, 3.506374], [4.509426, 3.964043, 11.359995], [4.509426, 3.964043, 19.213616], [5.059606, 5.427217, 5.890216], [5.059606, 5.427217, 13.743837], [3.404894, 2.605717, 5.890216], [3.404894, 2.605717, 13.743837], [3.404894, 2.605717, 21.597458], [-0.0, -0.0, -0.0], [-0.0, -0.0, 7.853621], [-0.0, -0.0, 15.707242], [2.8215, 2.8215, 7.853621], [2.8215, 2.8215, 15.707242], [-0.0, -0.0, 3.926811], [-0.0, -0.0, 11.780432], [-0.0, -0.0, 19.634053], [2.8215, 2.8215, 3.926811], [2.8215, 2.8215, 11.780432], [2.8215, 2.8215, 19.634053], [2.88432, 5.371739, 1.963405], [2.88432, 5.371739, 9.817026], [2.88432, 5.371739, 17.670647], [5.58018, 2.550239, 1.963405], [5.58018, 2.550239, 9.817026], [5.58018, 2.550239, 17.670647], [2.75868, 0.271261, 5.890216], [2.75868, 0.271261, 13.743837], [0.06282, 3.092761, 5.890216], [0.06282, 3.092761, 13.743837], [0.06282, 3.092761, 21.597458], [1.07065, 1.749946, 23.672417], [1.07065, 1.746427, 32.043591], [1.07065, 1.742908, 40.414765], [3.89215, 1.069795, 23.708085], [3.89215, 1.066276, 32.079259], [3.89215, 1.062757, 40.450433], [3.89215, 1.070674, 0.017834], [1.75085, 4.571446, 23.672417], [1.75085, 4.567927, 32.043591], [1.75085, 4.564408, 40.414765], [4.57235, 3.891295, 23.708085], [4.57235, 3.887776, 32.079259], [4.57235, 3.884257, 40.450433], [4.57235, 3.892174, 0.017834], [0.028675, -0.001759, 25.783044], [0.028675, -0.005278, 34.154218], [0.028675, -0.008797, 42.525392], [2.792825, 2.819741, 25.783044], [2.792825, 2.816222, 34.154218], [2.792825, 2.812703, 42.525392], [1.75085, 1.068036, 27.893672], [1.75085, 1.064517, 36.264846], [1.75085, 1.060998, 44.63602], [4.57235, 1.748187, 27.858004], [4.57235, 1.744668, 36.229178], [4.57235, 1.741149, 44.600352], [1.07065, 3.889536, 27.893672], [1.07065, 3.886017, 36.264846], [1.07065, 3.882498, 44.63602], [3.89215, 4.569687, 27.858004], [3.89215, 4.566168, 36.229178], [3.89215, 4.562649, 44.600352], [5.614325, -0.0, 21.597457], [5.614325, -0.003519, 29.968631], [5.614325, -0.007038, 38.339805], [5.614325, -0.010557, 46.710979], [2.850175, 2.817981, 29.968631], [2.850175, 2.814462, 38.339805], [2.850175, 2.810943, 46.710979], [-0.0, -0.000879, 23.690251], [-0.0, -0.004398, 32.061425], [-0.0, -0.007917, 40.432599], [2.8215, 2.820621, 23.690251], [2.8215, 2.817102, 32.061425], [2.8215, 2.813583, 40.432599], [2.8215, 2.8215, 0.0], [-0.0, -0.002639, 27.875838], [-0.0, -0.006158, 36.247012], [-0.0, -0.009677, 44.618186], [2.8215, 2.818861, 27.875838], [2.8215, 2.815342, 36.247012], [2.8215, 2.811823, 44.618186], [2.813785, -0.001759, 25.783044], [2.813785, -0.005278, 34.154218], [2.813785, -0.008797, 42.525392], [0.007715, 2.819741, 25.783044], [0.007715, 2.816222, 34.154218], [0.007715, 2.812703, 42.525392], [2.829215, -0.0, 21.597457], [2.829215, -0.003519, 29.968631], [2.829215, -0.007038, 38.339805], [2.829215, -0.010557, 46.710979], [5.635285, 2.817981, 29.968631], [5.635285, 2.814462, 38.339805], [5.635285, 2.810943, 46.710979]]}, "structure_after_relaxing_A": {"symbols": ["O", "O", "O", "O", "O", "O", "O", "O", "O", "O", "O", "O", "O", "O", "O", "O", "O", "O", "O", "O", "O", "O", "O", "O", "O", "O", "O", "O", "O", "O", "O", "O", "O", "Sn", "Sn", "Sn", "Sn", "Sn", "Sn", "Sn", "Sn", "Sn", "Sn", "Sn", "Ca", "Ca", "Ca", "Ca", "Ca", "Ca", "Ca", "Ca", "Ca", "Ca", "Ca", "O", "O", "O", "O", "O", "O", "O", "O", "O", "O", "O", "O", "O", "O", "O", "O", "O", "O", "O", "O", "O", "O", "O", "O", "O", "O", "O", "O", "O", "O", "O", "O", "O", "O", "O", "O", "O", "O", "O", "Hf", "Hf", "Hf", "Hf", "Hf", "Hf", "Hf", "Hf", "Hf", "Hf", "Hf", "Hf", "Hf", "Sr", "Sr", "Sr", "Sr", "Sr", "Sr", "Sr", "Sr", "Sr", "Sr", "Sr", "Sr", "Sr"], "cell": [[5.643, 0.0, 0.0], [0.0, 5.643, 0.0], [0.0, -0.011437, 48.803773]], "positions": [[1.119613, 1.650869, 48.502377], [1.133574, 1.678957, 7.433185], [1.13531, 1.67513, 15.277264], [3.955074, 1.142543, 8.274058], [3.953373, 1.142486, 16.13937], [1.697262, 4.484798, 48.495452], [1.687926, 4.500457, 7.433185], [1.687299, 4.501761, 15.294948], [4.509426, 3.964043, 8.274058], [4.507925, 3.965963, 16.136568], [0.554975, 0.186737, 1.96598], [0.583394, 0.215783, 9.817026], [0.57095, 0.229917, 17.676072], [2.295751, 2.999324, 1.970594], [2.238106, 3.037283, 9.817026], [2.238696, 3.016786, 17.667658], [1.134957, 1.672961, 4.344865], [1.133574, 1.678957, 12.200868], [1.101003, 1.696176, 20.071846], [3.954529, 1.137153, 3.482118], [3.955074, 1.142543, 11.359995], [3.940833, 1.139613, 19.269835], [1.687343, 4.495806, 4.349813], [1.687926, 4.500457, 12.200868], [1.640986, 4.466219, 19.995775], [4.513375, 3.957956, 3.477541], [4.509426, 3.964043, 11.359995], [4.469072, 3.983577, 19.237026], [5.053764, 5.421259, 5.888225], [5.059606, 5.427217, 13.743837], [3.412183, 2.600458, 5.889877], [3.404894, 2.605717, 13.743837], [3.298092, 2.77201, 21.643031], [0.023713, -0.039505, -0.023488], [0.0, 0.0, 7.853621], [-0.002856, 0.004652, 15.709717], [2.8215, 2.8215, 7.853621], [2.820202, 2.818982, 15.708036], [-0.005871, -0.003796, 3.925293], [0.0, 0.0, 11.780432], [-0.002839, -0.004779, 19.638237], [2.829485, 2.82014, 3.930814], [2.8215, 2.8215, 11.780432], [2.793321, 2.812552, 19.641619], [2.868294, 5.375126, 1.934778], [2.88432, 5.371739, 9.817026], [2.875902, 5.364523, 17.680778], [5.613934, 2.548115, 1.931561], [5.58018, 2.550239, 9.817026], [5.572428, 2.565769, 17.697452], [2.752583, 0.26929, 5.887158], [2.75868, 0.271261, 13.743837], [0.070806, 3.090746, 5.886224], [0.06282, 3.092761, 13.743837], [0.010495, 3.065181, 21.674996], [1.104067, 1.74984, 23.378906], [1.07065, 1.746427, 32.043591], [1.066975, 1.74927, 40.391476], [3.90902, 1.112083, 23.918441], [3.89215, 1.066276, 32.079259], [3.899604, 1.073818, 40.471395], [3.969338, 1.101221, 0.269181], [1.703925, 4.54786, 23.549313], [1.75085, 4.567927, 32.043591], [1.753509, 4.570843, 40.392579], [4.553426, 3.942511, 23.920946], [4.57235, 3.887776, 32.079259], [4.564451, 3.895841, 40.473516], [4.521359, 3.930322, 0.266528], [0.220053, 0.082916, 25.781409], [0.028675, -0.005278, 34.154218], [0.113587, -0.02021, 42.529864], [2.610735, 2.814323, 25.779826], [2.792825, 2.816222, 34.154218], [2.70691, 2.796433, 42.524085], [1.764644, 1.059734, 27.986667], [1.75085, 1.064517, 36.264846], [1.713663, 1.108566, 44.721863], [4.555491, 1.72634, 27.805302], [4.57235, 1.744668, 36.229178], [4.573901, 1.752135, 44.499011], [1.073581, 3.888994, 27.947662], [1.07065, 3.886017, 36.264846], [1.107962, 3.931026, 44.722446], [3.930044, 4.536401, 27.770359], [3.89215, 4.566168, 36.229178], [3.890841, 4.57304, 44.493316], [5.267928, -0.182017, 21.652945], [5.562541, 0.002784, 29.966314], [5.614325, -0.007038, 38.339805], [5.376731, -0.052244, 46.709276], [2.898404, 2.850681, 29.966198], [2.850175, 2.814462, 38.339805], [3.077402, 2.779742, 46.700609], [-0.020869, 0.045051, 23.693639], [0.0, -0.004398, 32.061425], [0.004427, -0.0011, 40.435468], [2.848739, 2.856179, 23.690321], [2.8215, 2.817102, 32.061425], [2.8167, 2.820042, 40.433633], [2.792587, 2.780726, -0.026504], [0.018673, -0.002578, 27.872139], [0.0, -0.006158, 36.247012], [-0.016954, 0.005837, 44.623096], [2.812274, 2.808931, 27.871144], [2.8215, 2.815342, 36.247012], [2.837546, 2.826779, 44.615454], [2.796618, -0.023907, 25.803615], [2.813785, -0.005278, 34.154218], [2.789049, 0.022184, 42.519661], [0.025391, 2.805654, 25.798807], [0.007715, 2.816222, 34.154218], [0.031667, 2.842864, 42.521334], [2.778778, 0.192664, 21.672457], [2.856119, -0.032362, 29.973504], [2.829215, -0.007038, 38.339805], [2.835695, 0.018919, 46.678525], [5.622855, 2.802955, 29.968436], [5.635285, 2.814462, 38.339805], [5.6238, 2.85231, 46.687916]]}}, "run_times": ["r²SCAN relaxation of a strained layer in the DFT code, 4 runs (20 atoms): 27 to 87 s each on 16 vCPUs (AMD EPYC, Intel Xeon).", "r²SCAN bands and permittivity of a strained layer in the DFT code, 2 runs (20 atoms): 67 to 143 s each on 16 vCPUs (AMD EPYC).", "r²SCAN, HSE06, dielectric-dependent hybrid and spin–orbit levels of a strained layer in the DFT code, 2 runs (20 atoms): 122 to 274 s each on 16 vCPUs (AMD EPYC, Intel Xeon).", "r²SCAN relaxation of the superlattice (120 atoms): 270 s on 16 vCPUs (Intel Xeon)."]}